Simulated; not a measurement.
{"formula": "Mg2SnNb2O8", "space_group": "C2/c", "property": "band gap under pressure", "method": {"name": "r²SCAN, from cells of slightly less and more volume with the shape and atoms relaxed, at 0 K", "program": "dft", "known_error": "In our tests of r²SCAN on nine mostly stiff crystals without moments, the gap's dE/d ln V was on average 1.0 eV from the measured one and its dE/dP 7 meV per GPa, though a soft crystal's error per GPa can be many times that."}, "notes": ["The slopes leave out spin–orbit coupling, which can change them.", "The remaining notes are on the crystal's structure and ground state.", "The gap in r²SCAN is typically 20 to 30% too narrow, by our tests."], "caution": "Some of these results are doubtful; see the notes after them.", "values": {"gap_slope_with_pressure_meV_per_GPa": -54.8, "gap_slope_with_log_volume_eV": 6.08, "least_direct_gap_slope_with_log_volume_eV": 6.06, "hydrostatic_bulk_modulus_GPa": 111}, "structure": {"cell": {"a": 20.671, "b": 5.995, "c": 5.234, "beta": 91.21}, "sites": [["Mg", "8f", 0.2314, 0.1387, 0.2453], ["Sn", "4e", 0, 0.1991, 0.25], ["Nb", "8f", 0.1269, 0.3254, 0.7281], ["O", "8f", 0.0695, 0.1159, 0.6117], ["O", "8f", 0.0834, 0.4186, 0.032], ["O", "8f", 0.1926, 0.3889, 0.4504], ["O", "8f", 0.1957, 0.1456, 0.8825]], "relaxed_in": "r²SCAN", "starting_structure": "a calculated one from the Materials Project"}, "ground_state": {"method": "r²SCAN", "program": "dft", "energy_above_hull_meV_per_atom": 93, "band_gap_eV": 2.63, "band_gap_with_spin_orbit_eV": 2.61, "magnetic_order": "none"}, "notes_on_the_results": {"notes": ["With 2% less and more volume (steps of 0.02 in ln V), and the shape and atoms relaxed, the pressure changes by +2.29 and −2.15 GPa, which is a bulk modulus of 111 GPa. Each 1% of volume changes a by 0.31%, b by 0.49% and c by 0.20%, and the angles too.", "The r²SCAN gap changes by −120 meV when squeezed and by +123 meV when stretched, so dE/d ln V is 6.08 eV and dE/dP is −54.8 meV per GPa.", "The least direct gap changes by −118 meV when squeezed and by +125 meV when stretched, so its dE/d ln V is 6.06 eV and its dE/dP is −54.6 meV per GPa.", "A small strain leads to a lower energy, so the structure may be unstable, and these results are for it with its symmetry kept."]}, "run_times": {"this_property": ["r²SCAN relaxation in a fixed cell, 9 runs (26 atoms, 120 k-points): from 15 s (4 steps) to 52 s (8 steps) on 16 vCPUs, summing to 5.6 min.", "r²SCAN single point with band energies, 3 runs (26 atoms, 36 k-points): from 6 s (bands at 49 k-points) to 16 s (bands at 36 k-points) on 16 vCPUs, summing to 31 s.", "Together these used 97 vCPU-minutes."]}}